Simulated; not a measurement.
{"formula": "CaSnO3", "space_group": "Pnma", "property": "point defect", "of": {"defect": "F on O's site", "site": ["O", "4c", 0.4614, 0.25, 0.6036]}, "method": {"name": "HSE06 supercell at one k-point, with the atoms held where r²SCAN left them after a search in PBEsol, and corrected for its size", "program": "VASP 6.6.1, with our DFT code for the band gap and the permittivities, and pydefect 0.10.1 for the correction", "known_error": "Twenty donors' levels were 0.13 eV from measured ones on average, but the eight deeper than 0.1 eV were 0.3 off and the worst 1.2."}, "notes": ["Only the nearest neighbours are listed, so longer bonds may be left out.", "The remaining notes are on the crystal's structure and ground state.", "The gap in r²SCAN is typically 20 to 30% too narrow, by our tests."], "caution": "Some of these results are doubtful; see the notes after them.", "structure": {"cell": {"a": 5.684, "b": 7.894, "c": 5.513}, "sites": [["Ca", "4c", 0.0533, 0.25, 0.4859], ["Sn", "4a", 0, 0, 0], ["O", "4c", 0.4614, 0.25, 0.6036], ["O", "8d", 0.2013, 0.5543, 0.6979]], "relaxed_in": "r²SCAN", "starting_structure": "a measured one from the Crystallography Open Database"}, "values": {"host_band_gap_eV": 4.19, "stable_charges": [1, 0], "transition_levels": [{"charges": "+1/0", "above_valence_band_eV": 4.16, "below_conduction_band_eV": 0.02, "kind": "shallow donor"}]}, "ground_state": {"method": "r²SCAN", "program": "our DFT code", "energy_above_hull_meV_per_atom": 0, "magnetic_order": "none"}, "notes_on_the_results": {"notes": ["Charges from +1 to −1 were calculated, in a supercell of 80 atoms whose images lie 11.0 Å apart. There, at one mean-value k-point, away from Γ, VASP relaxed ten defect structures with PBEsol, and then, with r²SCAN, the best at each charge that the defect held. A relaxation stops, often at its first step in the second functional, once it is predicted to gain under 4 meV more in the first or 8 meV in the second, and that gain is counted. One that runs out of steps may have up to 50 meV left. The size correction (after Kumagai and Oba) uses a static permittivity of 14 to 21 by axis. Of two sites it is on the one that is lowest at a charge of +1, by 0.02 eV in PBEsol. Its other charges were started only there, and on another site its levels may differ.", "VASP then ran HSE06 on two of the defect's structures and on the perfect cell, with the atoms held. Those are the states that were stable in r²SCAN or might become so, and the hybrid hasn't tested any other charge. The valence-band top is the perfect cell's highest level, moved by r²SCAN's step from its k-point to the true top, and the gap of 4.2 eV is HSE06's by our DFT code. These values leave out spin–orbit coupling, which hardly changes the ground state's gap.", "As the Fermi level rises through the gap, the defect's charge goes from +1 to 0. (+1/0) is shallow: no deeper state of its electron was found, and a hydrogen-like model with a calculated band mass of 0.41 free-electron masses binds it by roughly 0.022 eV. No negative state was found to be stable in the gap.", "Counting from the valence-band top, the study from r²SCAN's energies, in the same gap, has (+1/0) shallow, about 0.022 eV from the conduction-band bottom by a hydrogen-like model.", "At a charge of +1, it has 2 Sn at 2.22 Å and 2 Ca at 2.38 to 2.48 Å, where O had 2 Sn at 2.07 Å and 2 Ca at 2.32 to 2.41 Å.", "In HSE06 some of the charge is in a band at a charge of 0, so that state is left out.", "At a charge of −1 the extra electrons spread widely from each of the search's usual starting structures that settled in PBEsol, whose conduction band lies too low. So four distorted starting structures were relaxed again at a k-point where that band lies 0.59 eV higher. The lowest structure that kept those electrons localised was relaxed in r²SCAN at the usual k-point, and kept them there too.", "These further numbers aren't settled. A state at a charge of 0 isn't counted, since some of the charge is in a band. If it is counted, then by HSE06's own states, at +1 and 0, (+1/0) lies 0.35 eV inside the conduction band. The energy of so spread an electron depends on the cell. At its one k-point, the perfect crystal's lowest empty level lies 0.69 eV above the conduction-band bottom, and the electron gains up to 0.13 eV by exchange with itself.", "A shallow level's depth isn't the hybrid's own, since the model takes its mass and permittivity from the study in r²SCAN. HSE06 often makes so wide a gap too narrow, by a few tenths of an eV or, in the widest, by over 2 eV, so levels may lie further from one edge or both than is given, and one just inside the true gap may be missed."]}, "run_times": {"this_property": ["Our DFT code, r²SCAN single point (20 atoms, 36 k-points): 11 s on 4 vCPUs (AMD EPYC).", "Our DFT code, HSE06 single point with band energies (20 atoms, 24 k-points, bands at 3 k-points): 56 s on 16 vCPUs (AMD EPYC).", "Our DFT code, r²SCAN single point with band energies (20 atoms, 90 k-points, bands at 4 k-points): 15 s on 4 vCPUs (AMD EPYC).", "Our DFT code, r²SCAN DFPT Γ-point phonons, permittivity and Born charges with their ground state (20 atoms, 36 k-points, further k-points of its own for the field's response): 36 s on 16 vCPUs (AMD EPYC).", "pydefect, finite-size charge corrections, 14 runs: 2 to 3 s each on 4 vCPUs (AMD EPYC), summing to 30 s.", "Its runs, timed or not, include those on the perfect crystal, and the semilocal search for the defect's structures."]}}